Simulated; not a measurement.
{"formula": "La2MoO6", "space_group": "I-42m", "property": "Seebeck coefficient against doping and temperature", "of": {"carriers": "electrons"}, "method": {"name": "Boltzmann equation at a constant relaxation time, on r²SCAN's bands with spin–orbit coupling", "program": "The DFT code and BoltzTraP2 26.3.1", "known_error": "In our only tests with gaps over 1 eV in r²SCAN, on three oxides and TiCoSb, whose gaps reach 2.2 eV, it fell short of all 14 measured coefficients, typically by a third. Our checks add no k-points between the lines that a note describes, so a value can occasionally be off by several times what they show, above all where many bands cross near an edge, as in a supercell."}, "notes": ["Each mass is that of one parabolic band with as many electrons and the same conductivity or Seebeck coefficient.", "The values without an axis are for grains of all orientations side by side.", "While one sign of carrier conducts, the coefficient depends on how the relaxation time changes with energy, and not on its length. The second set of values has scattering in proportion to the density of states, which in doped crystals missed measurements by more, nearly always falling short, and sometimes had the wrong sign.", "Doping only moves the Fermi level in the static crystal's bands, which is crude at 10²¹ per cm³. Phonon drag and polarons are left out, and whether the crystal can be so doped or so heated isn't calculated.", "The remaining notes are on the crystal's structure and ground state.", "A real form can lie above another if it is made at high pressure or temperature. DFT can also misrank two forms, as r²SCAN puts rutile above anatase, and hcp Co above bcc.", "In a wide-gap oxide of Ti, V, Nb, Ta, Mo or W, the gap in r²SCAN is typically 0 to 15% below the measured edge of absorption, by our tests."], "caution": "Some of these results are doubtful; see the notes after them.", "values": {"net_doping_per_cm3": [1e+18, 1e+19, 1e+20, 1e+21], "seebeck_coefficient_microvolt_per_K": {"300 K": [-781, -583, -385, -190], "600 K": [-829, -631, -432, -232], "900 K": [-850, -652, -453, -253]}, "seebeck_coefficient_with_scattering_by_density_of_states_microvolt_per_K": {"300 K": [-730, -532, -336, -157], "600 K": [-824, -625, -428, -235], "900 K": [-866, -668, -470, -273]}, "seebeck_coefficient_by_axis_microvolt_per_K": {"a": {"300 K": [-784, -586, -388, -193], "600 K": [-833, -634, -436, -236], "900 K": [-854, -656, -457, -257]}, "c": {"300 K": [-763, -564, -366, -171], "600 K": [-800, -602, -403, -202], "900 K": [-814, -616, -417, -215]}}, "conductivity_over_relaxation_time_1e18_per_ohm_m_s": {"300 K": [0.0059, 0.059, 0.59, 5.6], "600 K": [0.0045, 0.045, 0.44, 4.2], "900 K": [0.0036, 0.036, 0.36, 3.5]}, "conductivity_over_relaxation_time_by_axis_1e18_per_ohm_m_s": {"a": {"300 K": [0.0076, 0.076, 0.76, 7.2], "600 K": [0.0059, 0.059, 0.59, 5.7], "900 K": [0.0049, 0.049, 0.49, 4.7]}, "c": {"300 K": [0.0025, 0.025, 0.24, 2.2], "600 K": [0.0015, 0.015, 0.15, 1.4], "900 K": [0.0011, 0.011, 0.11, 0.99]}}, "fermi_level_above_the_conduction_band_bottom_eV": {"300 K": [-0.17, -0.11, -0.05, 0.02], "600 K": [-0.4, -0.28, -0.16, -0.03], "900 K": [-0.64, -0.46, -0.28, -0.09]}, "conductivity_mass_in_electron_masses": {"300 K": [4.8, 4.8, 4.8, 5.1], "600 K": [6.3, 6.3, 6.3, 6.6], "900 K": [7.8, 7.8, 7.8, 8.2]}, "seebeck_mass_in_electron_masses": {"300 K": [9.3, 9.3, 9.2, 8.8], "600 K": [6.7, 6.7, 6.7, 6.3], "900 K": [5.3, 5.3, 5.3, 5.0]}, "highest_power_factor_over_relaxation_time_1e10_W_per_m_K2_s": {"300 K": 20, "600 K": 23, "900 K": 22}, "doping_at_that_power_factor_per_cm3": {"300 K": 1e+21, "600 K": 1e+21, "900 K": 1e+21}, "seebeck_coefficient_at_that_power_factor_microvolt_per_K": {"300 K": -190, "600 K": -232, "900 K": -253}, "gap_of_these_bands_eV": 3.97}, "structure": {"cell": {"a": 4.289, "c": 16.211}, "sites": [["La", "4e", 0, 0, 0.3202], ["Mo", "2a", 0, 0, 0], ["O", "4d", 0, 0.5, 0.25], ["O", "8i", 0.231, 0.231, 0.0662]], "relaxed_in": "r²SCAN", "starting_structure": "a calculated one from the Materials Project"}, "ground_state": {"method": "r²SCAN", "program": "dft", "energy_above_hull_meV_per_atom": 84, "magnetic_order": "none"}, "notes_on_the_results": {"notes": ["The bands have a gap of 3.97 eV, against a gap of 3.97 eV without spin–orbit coupling. r²SCAN puts empty f bands too low and filled ones too high, so these results would be unreliable if the narrow f bands of La lay near a band edge, which this calculation doesn't tell.", "Within 0.3 eV of their bottom, the conduction bands have minima at the zone-boundary point k = (0, 0, 1) (one valley), at the zone-boundary point k = (0.5, 0, 0.5) (2 valleys, 0.01 eV higher), at Γ (one valley, 0.04 eV higher), at the zone-boundary point k = (0.5, 0.5, 0) (one valley, 0.05 eV higher) and further off at other points. Here k is in the reciprocal axes of the conventional cell. Valleys with a barrier of under 15 meV between them count as one. Where two bands cross, the interpolation can make the crossing look like a valley.", "The sums count the calculated bands' states within 1.2 eV of the band edges, with BoltzTraP2's limit on the Fermi function's argument (fd._FD_XMAX) set to 60. For the second set, our script finds the mean squared velocity at each energy in bins of 0.005 meV, on up to eight randomly shifted k-meshes.", "BoltzTraP2 interpolated the bands from 314 k-points that symmetry leaves distinct, and misses further points near the edges by about 1 meV. The crystal's lattice planes lie up to 8.1 Å apart, so each k-point near a band edge was put on a line of 12 across the zone, at right angles to those planes. As a check, the sums were repeated with lines of half as many, and with a Fourier series that is smoother from one line to the next, each time with other random shifts. That changes the given tables of Seebeck coefficients and conductivities by 2% or less, with a coefficient's size taken as at least 86 μV/K and at most 500.", "The highest power factor is sought among the dopings of 10¹⁷ to 10²¹ per cm³ that give the coefficient the carriers' own sign, and leave the Fermi level within 0.5 eV of the gap. At 300, 600 and 900 K it is still rising at one of those limits.", "The remaining notes are on the crystal's structure and ground state.", "The crystal lies 84 meV per atom above another structure of this formula, one from the Materials Project in space group I4_1/acd."]}, "run_times": {"this_property": ["r²SCAN+SOC single point with band energies, 2 runs (9 atoms, 64 k-points): 11 s (bands at 30 k-points) and 22 s (bands at 155 k-points) on 16 vCPUs (AMD EPYC).", "r²SCAN+SOC single point with band energies (9 atoms, 64 k-points, bands at 175 k-points): 4.9 min on 4 vCPUs (Intel Xeon).", "BoltzTraP2, band interpolation and Boltzmann transport, 3 runs (9 atoms, 24 bands): from 45 s (314 irreducible k-points) to 52 s (161 irreducible k-points) on 4 vCPUs (Intel Xeon), summing to 2.4 min.", "BoltzTraP2, band interpolation and search for valleys (9 atoms, 24 bands, 145 irreducible k-points): 3 s on 4 vCPUs (Intel Xeon).", "Together these used 38 vCPU-minutes."]}}